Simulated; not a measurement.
{"formula": "CsKS", "space_group": "Pnma", "property": "effective masses", "method": {"name": "r²SCAN+rVV10 without spin–orbit coupling or phonons, as the bare bands' conductivity masses, averaged over each edge's carriers at 300 K", "program": "The DFT code and BoltzTraP2 26.3.1", "known_error": "We have no test on bands as narrow as its holes', whose masses depend strongly on the functional, and whose real carriers often hop as small polarons, while in our tests the electrons' masses of 12 semiconductors were 8% off HSE06's."}, "notes": ["A carrier's mass is the harmonic mean over directions.", "The distance to the next band is the least at one k-point, among the states within 0.1 eV of the edge.", "The remaining notes are on the crystal's structure and ground state.", "The gap in r²SCAN+rVV10 is typically 20 to 30% too narrow, by our tests."], "caution": "The crystal's structure or ground state is in some doubt; see the notes after the results.", "values": {"electron_mass_mₑ": 0.32, "electron_masses_by_direction_mₑ": {"along c": 0.31, "along a": 0.32, "along b": 0.34}, "electron_density_of_states_mass_mₑ": 0.31, "effective_density_of_conduction_states_at_300_K_per_cm3": 4.4e+18, "conduction_bottom_at": "Γ", "distance_to_the_next_conduction_band_eV": 0.25, "hole_mass_mₑ": 3.9, "hole_masses_by_direction_mₑ": {"along b": 2.6, "along a": 4.5, "along c": 6.0}, "hole_density_of_states_mass_mₑ": 5.2, "effective_density_of_valence_states_at_300_K_per_cm3": 3e+20, "valence_top_at": "Γ", "distance_to_the_next_valence_band_eV": 0.0}, "structure": {"cell": {"a": 8.52, "b": 5.145, "c": 9.302}, "sites": [["Cs", "4c", 0.0164, 0.25, 0.1816], ["K", "4c", 0.1483, 0.25, 0.5771], ["S", "4c", 0.2783, 0.25, 0.8945]], "relaxed_in": "r²SCAN+rVV10", "starting_structure": "a calculated one from the Alexandria database"}, "ground_state": {"method": "r²SCAN+rVV10", "program": "dft", "energy_above_hull_meV_per_atom": 0, "magnetic_order": "none"}, "notes_on_the_results": {"notes": ["The remaining notes are on the crystal's structure and ground state.", "Learned potentials relaxed some other structures of this formula and put them higher, and DFT didn't calculate them, so one may still be lower."]}, "run_times": {"this_property": ["r²SCAN+rVV10 single point with band energies, 6 runs (12 atoms, 24 k-points): from 8 s (bands at 36 k-points) to 17 s (bands at 320 k-points) on 16 vCPUs, summing to 63 s.", "BoltzTraP2, band interpolation and Boltzmann transport (12 atoms, 12 bands, 522 irreducible k-points): 12 s on 4 vCPUs (Intel Xeon).", "Together these used 18 vCPU-minutes."]}}